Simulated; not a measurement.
{"series": "on θ-TaN(0001), with a full layer of NH in the places of the next N: first Ta(NMe₂)₅ binds at N–H and loses NMe₂ as HNMe₂; and in this step NH₃ replaces the grafted group's NMe₂ with NH₂, releasing HNMe₂, with or without a helper, whose own adsorption counts in energies from the gas", "what_changes": "the helping molecule", "about": "These values are gathered from the members' own records, and the series may have further members that aren't given here. A pair of members is compared in the methods that have both. The methods disagree on it if two put it in opposite orders, each by more than any stated margin, and it's otherwise too close to tell if one is within that margin. Signs are counted likewise. A percentage is null where the mean size is within the margin. Agreement between methods doesn't show that they're right.", "quantities": [{"quantity": "the adsorption energy, in eV", "methods_and_checks": ["Plane-wave PAW DFT on slabs in the DFT code, with no zero-point terms. A learned potential proposed the structures, r²SCAN+rVV10 converged them, and any other method is a single point on those. This sort of step missed our check against measurements. Against 4 measured apparent activation energies, of silanes with silica's OH and of water with Al–CH₃, with zero-point terms added, r²SCAN+rVV10 was off by 0.27 eV on average (31% of their mean size), and too low in 2. On the same structures the error was 0.26 eV (30%) in HSE06-D3(BJ), 0.28 eV (33%) in rev-vdW-DF2, 0.48 eV (56%) in RPBE. Of 5 differences over 0.3 eV between those cases, r²SCAN+rVV10 had the right sign in 3, and was off by 0.45 eV (55%) on average. One reference was measured in supercritical CO₂, and one is our slope through two measured rates. No barrier of a metal precursor, or on a nitride, was checked. As a rough test of energies, one molecule's ligand exchanges in r²SCAN+rVV10 released this share of a whole cycle's measured heat, which includes the film's condensation: 72% for Al₂O₃. RPBE has no dispersion term, so can put a state that dispersion binds, as it does a large adsorbed molecule, far too high. The methods' agreement is therefore also counted without it."], "members": [{"member": "none", "note": "Its own record lists a doubt.", "r²SCAN+rVV10": -0.27, "rev-vdW-DF2": -0.22, "RPBE": 0.15}, {"member": "one NH₃ from the gas, which passes the proton on", "note": "Its own record lists a doubt.", "r²SCAN+rVV10": -0.48, "rev-vdW-DF2": -0.42, "RPBE": 0.08}], "agreement": {"margin": 0.03, "all methods but RPBE": {"on_each_member's_sign": {"agree": 2, "disagree": 0}, "on_each_pair's_order": {"agree": 1, "disagree": 0}}, "all methods": {"on_each_member's_sign": {"agree": 0, "disagree": 2}, "on_each_pair's_order": {"agree": 1, "disagree": 0}}, "rev-vdW-DF2 against r²SCAN+rVV10": {"on_each_member's_sign": {"agree": 2, "disagree": 0}, "on_each_pair's_order": {"agree": 1, "disagree": 0}, "mean_difference": 0.055, "mean_absolute_difference_as_percent_of_the_mean_size": 14.7, "mean_absolute_difference_in_changes_between_members_as_percent_of_their_mean_size": 4.8}, "RPBE against r²SCAN+rVV10": {"on_each_member's_sign": {"agree": 0, "disagree": 2}, "on_each_pair's_order": {"agree": 1, "disagree": 0}, "mean_difference": 0.49, "mean_absolute_difference_as_percent_of_the_mean_size": 130.7, "mean_absolute_difference_in_changes_between_members_as_percent_of_their_mean_size": 66.7}}}, {"quantity": "the reaction energy, in eV", "methods_and_checks": ["Plane-wave PAW DFT on slabs in the DFT code, with no zero-point terms. A learned potential proposed the structures, r²SCAN+rVV10 converged them, and any other method is a single point on those. This sort of step missed our check against measurements. Against 4 measured apparent activation energies, of silanes with silica's OH and of water with Al–CH₃, with zero-point terms added, r²SCAN+rVV10 was off by 0.27 eV on average (31% of their mean size), and too low in 2. On the same structures the error was 0.26 eV (30%) in HSE06-D3(BJ), 0.28 eV (33%) in rev-vdW-DF2, 0.48 eV (56%) in RPBE. Of 5 differences over 0.3 eV between those cases, r²SCAN+rVV10 had the right sign in 3, and was off by 0.45 eV (55%) on average. One reference was measured in supercritical CO₂, and one is our slope through two measured rates. No barrier of a metal precursor, or on a nitride, was checked. As a rough test of energies, one molecule's ligand exchanges in r²SCAN+rVV10 released this share of a whole cycle's measured heat, which includes the film's condensation: 72% for Al₂O₃. RPBE has no dispersion term, so can put a state that dispersion binds, as it does a large adsorbed molecule, far too high. The methods' agreement is therefore also counted without it."], "members": [{"member": "none", "note": "Its own record lists a doubt.", "r²SCAN+rVV10": -0.18, "rev-vdW-DF2": -0.17, "RPBE": -0.77}, {"member": "one NH₃ from the gas, which passes the proton on", "note": "Its own record lists a doubt.", "r²SCAN+rVV10": -0.16, "rev-vdW-DF2": -0.18, "RPBE": -0.77}], "agreement": {"margin": 0.03, "all methods but RPBE": {"on_each_member's_sign": {"agree": 2, "disagree": 0}, "on_each_pair's_order": {"agree": 0, "disagree": 0, "too_close_to_tell": 1}}, "all methods": {"on_each_member's_sign": {"agree": 2, "disagree": 0}, "on_each_pair's_order": {"agree": 0, "disagree": 0, "too_close_to_tell": 1}}, "rev-vdW-DF2 against r²SCAN+rVV10": {"on_each_member's_sign": {"agree": 2, "disagree": 0}, "on_each_pair's_order": {"agree": 0, "disagree": 0, "too_close_to_tell": 1}, "mean_difference": -0.005, "mean_absolute_difference_as_percent_of_the_mean_size": 8.8, "mean_absolute_difference_in_changes_between_members_as_percent_of_their_mean_size": null}, "RPBE against r²SCAN+rVV10": {"on_each_member's_sign": {"agree": 2, "disagree": 0}, "on_each_pair's_order": {"agree": 0, "disagree": 0, "too_close_to_tell": 1}, "mean_difference": -0.6, "mean_absolute_difference_as_percent_of_the_mean_size": 352.9, "mean_absolute_difference_in_changes_between_members_as_percent_of_their_mean_size": null}}}]}